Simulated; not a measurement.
{"formula": "MgGeN2", "space_group": "Cm", "property": "point defect", "of": {"defect": "Li on Mg's site", "site": ["Mg", "2a", 0.2491, 0, 0.7536]}, "method": {"name": "r²SCAN supercell at one k-point, searched from several starting structures in PBEsol, corrected for its size, and set against HSE06's band edges", "program": "VASP 6.6.1, with our DFT code for the band edges and the permittivity, and pydefect 0.10.1 for the correction", "known_error": "Twenty-four acceptors' levels were 0.26 eV from measured ones on average, and mostly too deep, and localised holes were up to 0.8 eV too deep; formation energies were 0.5 eV off for Schottky and Frenkel pairs, nearly all in halides, and a like calculation of neutral oxygen vacancies was 0.8 eV off."}, "notes": ["Charges from +1 to −1 were calculated, in a supercell of 80 atoms whose images lie 10.5 Å apart. There, at one mean-value k-point, away from Γ, VASP relaxed nine defect structures with PBEsol, and then, with r²SCAN, the best at each charge that the defect held. A relaxation stops, often at its first step in the second functional, once it is predicted to gain under 4 meV more in the first or 8 meV in the second, and that gain is counted. One that runs out of steps may have up to 50 meV left. The size correction (after Kumagai and Oba) uses a static permittivity of 7.8 to 10.1 by axis. Of two sites it is on the one that is lowest at a charge of −1, by 0.07 eV in PBEsol. Its other charges were started only there, and on another site its levels may differ.", "The remaining notes are on the crystal's structure and ground state.", "The gap in r²SCAN is typically 20 to 30% too narrow, by our tests."], "caution": "Some of these results are doubtful; see the notes after them.", "values": {"host_band_gap_eV": 2.76, "stable_charges": [0, -1], "further_charges_may_be_stable": true, "transition_levels": [{"charges": "0/-1", "above_valence_band_eV": 0.82, "below_conduction_band_eV": 1.94, "kind": "hole localised at the defect"}], "formation_energy_with_fermi_level_at_valence_band_top_eV": {"0": 2.01, "-1": 2.83}, "formation_energy_with_fermi_level_in_mid_gap_eV": 1.45, "growth_for_these_energies": {"chemical_potentials_from_elements_at_0_K_eV": {"Li": -0.67, "Mg": -1.03}, "in_equilibrium_with": ["elemental Ge", "solid Mg₃N₂ from the Materials Project", "solid Li₂GeN₂ from our own calculations"]}, "unpaired_electrons": {"0": 1, "-1": 0}, "capture_of_a_carrier": {"charge_before": 0, "captures": "electron", "zero_phonon_line_eV": 1.94, "relaxation_energy_eV": 0.58, "mean_phonon_energy_meV": 64, "huang_rhys_factor": 9.1, "classical_barrier_to_nonradiative_capture_eV": 0.79, "emission_peak_if_radiative_eV": 1.36, "emission_width_at_300_K_eV": 0.5}}, "structure": {"cell": {"a": 10.547, "b": 3.149, "c": 5.738, "beta": 98.56}, "sites": [["Mg", "2a", 0, 0, 0], ["Mg", "2a", 0.2491, 0, 0.7536], ["Ge", "2a", 0.4955, 0, 0.5144], ["Ge", "2a", 0.7463, 0, 0.2661], ["N", "2a", 0.2004, 0, 0.0944], ["N", "2a", 0.4428, 0, 0.7956], ["N", "2a", 0.6728, 0, 0.5405], ["N", "2a", 0.9296, 0, 0.3325]], "relaxed_in": "r²SCAN", "starting_structure": "a calculated one from the Alexandria database"}, "ground_state": {"method": "r²SCAN", "program": "our DFT code", "energy_above_hull_meV_per_atom": 99, "magnetic_order": "none"}, "notes_on_the_results": {"notes": ["Aligned by the mean electrostatic potential, HSE06's valence-band top lies 0.62 eV below r²SCAN's, and its conduction-band bottom 0.19 eV above r²SCAN's, whose gap is 1.94 eV with the supercell's settings. Unless it is said below, a deep level stays put while those edges move, so its depth changes by that edge's shift.", "At the level (0/−1) the hole is localised on a single N (one with 1 Ge, 1 Li and 2 Mg neighbours). Its energy is taken from the orbital that it empties, in the distorted cell with that orbital filled, since r²SCAN would spread it out, and moves with the valence-band top from r²SCAN to HSE06. It isn't known whether the defect can turn positive, since no starting structure put a second hole into the first one's distortion.", "At a charge of −1, it has 4 N at 1.99 to 2.10 Å, where Mg had 4 N at 2.02 to 2.09 Å. At a charge of 0 the defect has the localised hole. 55% of its orbital is on one N, with 25% in all on two more N nearby. The first N's bond to Ge, of 1.78 Å, lengthens by 0.05 Å, its 2 bonds to Mg, of 1.97 Å, lengthen by 0.08 Å, and its bond to Li, of 1.99 Å, lengthens by 0.05 Å.", "By these energies the crystal can't form from N₂ at 1000 K and 1 bar (−1.03 eV for N), so the growth that needs the least of that gas is taken, whether or not it is the best.", "At a charge of 0 the defect can capture an electron from the conduction-band bottom, which frees 1.94 eV. The atoms then move, by 1.5 amu^½ Å in mass-weighted distance, and give 0.58 eV to phonons, so the emission peaks at 1.36 eV. Of that relaxation, 0.17 eV is the correction for the cell's size, mostly for the ions' polarisation beyond it. The motion and its forces are only those within the cell. By the forces that set off that motion, the phonons' mean energy is 64 meV, and so the Huang–Rhys factor is 9.1. That makes the band 0.46 eV wide at half its height in the cold, and 0.50 eV at 300 K. The two states' parabolas cross 0.79 eV up, which is the classical barrier to capture without light. Any error in HSE06's gap passes into these energies. Stiff modes rule the phonons' mean energy, so the Huang–Rhys factor is a lower bound. In our tests in GaN, this method's emission peaks were 0.15 to 0.9 eV too low.", "By this method a hole also traps itself in the perfect crystal, by 0.17 eV, so no more than the rest of its depth binds it to the defect.", "With the Fermi level at the valence-band top, the formation energy is 3.34 eV at a charge of +1. By these runs that charge is never stable, and in a larger cell the defect may not keep it.", "Only the nearest neighbours are listed, so longer bonds may be left out. HSE06 often makes so wide a gap too narrow, by a few tenths of an eV or, in the widest, by over 2 eV, so levels may lie further from one edge or both than is given, and one just inside the true gap may be missed. The edges' error also passes into the formation energies of charged states, and of those with a shallow or localised carrier.", "The remaining notes are on the crystal's structure and ground state.", "The crystal lies 99 meV per atom above another structure of this formula, one from the Materials Project in space group Pna2_1."]}, "run_times": {"this_property": ["Our DFT code, r²SCAN single point (8 atoms, 96 k-points): 9 s on 4 vCPUs (Intel Xeon).", "Our DFT code, HSE06 single point with band energies (8 atoms, 96 k-points, bands at 2 k-points): 14 min on 16 vCPUs (Intel Xeon).", "Our DFT code, r²SCAN single point with band energies (8 atoms, 225 k-points, bands at 4 k-points): 12 s on 4 vCPUs (Intel Xeon).", "Our DFT code, r²SCAN DFPT Γ-point phonons, permittivity and Born charges with their ground state (8 atoms, 160 k-points, further k-points of its own for the field's response): 42 s on 16 vCPUs (Intel Xeon).", "pydefect, finite-size charge corrections, 14 runs: 2 s each on 4 vCPUs (AMD EPYC), summing to 28 s.", "Its runs, timed or not, include those on the perfect crystal, and any on an element, but not those behind its hull of competing phases."]}}